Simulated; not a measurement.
{"formula": "TiPd3", "space_group": "P6_3/mmc", "property": "electron–phonon coupling and superconductivity", "method": {"name": "Harmonic phonons and their coupling to the electrons by linear response in r²SCAN, without spin–orbit coupling, and then the isotropic Eliashberg equations, with an assumed μ* of 0.13, the conventional value (arXiv:cond-mat/9604124), which we take at the phonons' root mean square energy", "program": "dft", "known_error": "In our tests on 39 superconductors it gave 0.3 to 5.5 times the measured transition temperature, and typically 1.3 times, on 20 its λ was typically 1.5 times the value inferred from experiment, and a few metals that hardly superconduct, or don't, got transitions of up to 12 K."}, "notes": ["The mesh of phonons stands for a supercell 11 Å wide. The electrons' smearing of 0.4 eV, with which the phonons were calculated, can hide a weak charge-density wave. For the sums over the Fermi surface, the phonons and their coupling were interpolated onto a much denser mesh.", "A transition temperature of zero means that none was found down to 0.1 K."], "values": {"electron_phonon_coupling_lambda": 0.22, "lambda_by_the_element_that_moves": {"Ti": 0.06, "Pd": 0.16}, "three_lowest_branches_share_of_lambda_percent": 8, "most_strongly_coupled_share_of_the_zone_that_gives_half_of_lambda_percent": 39, "superconducting_temperature_K": 0.0, "superconducting_temperature_at_other_mu_star_K": {"0.10": 0, "0.16": 0}, "superconducting_temperature_anisotropic_K": 0.0, "sommerfeld_coefficient_with_phonon_enhancement_mJ_per_K2_per_mol_of_formula_units": 4.3, "states_of_both_spins_at_fermi_level_per_eV_per_atom": 0.37, "plasma_energy_eV": 2.3, "root_mean_square_fermi_speed_1e6_m_per_s": 0.29, "coupling_weighted_logarithmic_mean_phonon_energy_meV": 18, "coupling_weighted_root_mean_square_phonon_energy_meV": 20, "lambda_times_mean_square_phonon_energy_meV2": 91, "phonon_energy_below_which_half_of_lambda_lies_meV": 19, "highest_phonon_energy_meV": 30}, "structure": {"cell": {"a": 5.506, "c": 8.993}, "sites": [["Ti", "2a", 0, 0, 0], ["Ti", "2c", "1/3", "2/3", 0.25], ["Pd", "6g", 0.5, 0, 0], ["Pd", "6h", 0.8336, 0.6672, 0.25]], "relaxed_in": "r²SCAN", "starting_structure": "a calculated one from the Materials Project"}, "ground_state": {"method": "r²SCAN", "program": "dft", "energy_above_hull_meV_per_atom": 0, "magnetic_order": "none"}, "notes_on_the_results": {"notes": ["With an eighth of the points on the mesh for the Fermi surface, λ comes out within 1%. The full mesh's density of states is within 3% of the converged one. The phonons' own mesh wasn't refined."]}, "run_times": {"this_property": ["r²SCAN single point, 2 runs (16 atoms): 8 s (48 k-points) and 28 s (486 k-points) on 4 vCPUs (AMD EPYC).", "r²SCAN relaxation (16 atoms, 245 k-points, 2 steps): 7 s on 16 vCPUs (AMD EPYC).", "r²SCAN DFPT electron–phonon coupling with its ground state, Boltzmann resistivity and Eliashberg equations (16 atoms, 6×6×6 k-mesh, 2×2×2 q-mesh, 16×16×16 fine k- and q-mesh): 26 min on 60 vCPUs (Intel Xeon).", "Together these used 27 vCPU-hours."]}}